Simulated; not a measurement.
{"formula": "Pa3As4", "space_group": "I-43d", "property": "electric field gradients and quadrupole couplings", "method": {"name": "r²SCAN", "program": "dft", "known_error": "In our tests on 74 crystals, none a known magnet or with a U, 83 quadrupole couplings lay typically 10% from the measured ones, but small ones can be far off, and in four salts with nearly degenerate d orbitals Fe's Mössbauer splittings were mostly 1.6 to 3 times too large."}, "notes": ["The gradients are for atoms at rest. Vzz is the tensor's principal value of largest size. A coupling is the size of eQVzz/h, for the isotope's tabulated quadrupole moment Q (Stone, IAEA, INDC(NDS)-0833, 2021).", "Spin–orbit coupling is left out, which can move the gradients at and beside Pa. In our tests it moved some heavy elements' by next to nothing, and Bi's in Bi₂Se₃ by over half.", "The gradients are those of the magnetic state, whose order, uneven filling of the orbitals or slight distortion can give a site a gradient or an asymmetry that the structure's symmetry forbids. Where it makes a site's atoms differ, the largest is given. An NQR line leaves out the hyperfine field of that order, which would split it.", "The remaining notes are on the crystal's structure and ground state.", "Few compounds of Pa have been made, so a missing competing phase is likelier than usual.", "A partly filled 5f shell has several states in r²SCAN, and a calculation can end in one that is up to 0.1 eV per atom above the lowest, with another gap and another ranking of the magnetic orders. In our tests, r²SCAN's volumes for metals with moments on uranium, plutonium or americium ran from 6% too small to 15% too large.", "The ground state's moments on protactinium are the spins alone, without the orbital moments that spin–orbit coupling brings. The real moments on protactinium, and their order, may be quite different, and in many such metals they vanish.", "DFT can miss strong correlation in the 5f bands of protactinium, so the real states at the Fermi level may be quite different.", "r²SCAN can give a metal moments that are too large, or that the real one lacks, and can choose the wrong order."], "caution": "The crystal's structure or ground state is in some doubt; see the notes after the results.", "values": {"sites": {"Pa": {"Vzz_1e21_V_per_m2": null}, "As": {"Vzz_1e21_V_per_m2": -1.65, "asymmetry": 0.0, "Vzz_axis": "along ⟨111⟩", "isotope": "75As", "quadrupole_coupling_size_MHz": 12.4, "highest_NQR_line_MHz": 6.19}}}, "structure": {"cell": {"a": 8.6}, "sites": [["Pa", "12a", 0.375, 0, 0.25], ["As", "16c", 0.0782, 0.0782, 0.0782]], "relaxed_in": "r²SCAN", "starting_structure": "a calculated one from the Materials Project"}, "ground_state": {"method": "r²SCAN", "program": "dft", "energy_above_hull_meV_per_atom": 0, "magnetic_order": "ferromagnetic"}, "notes_on_the_results": {"notes": ["In 10²¹ V/m², Vzz comes out as −0.67 (asymmetry 0.00) at Pa. That isn't given as a value, since the f shell may be partly filled, and this calculation can't be relied on for which of its orbitals are filled.", "Among the atoms of As, Vzz lies along 4 different directions.", "By Löwdin's projections, As's p orbital along the axis of Vzz holds 1.18 electrons, and the two across it 1.17 each on average. These counts move charge from anions to cations, so they compare only between sites with like neighbours, and to about 0.03 electron. In our tests an imbalance of under 0.2 electron followed the gradient poorly.", "The remaining notes are on the crystal's structure and ground state.", "Spin–orbit coupling takes the ground state's density of states at the Fermi level from 1.31 to 1.59 per eV per atom. So large a change may come from a sharp peak, and is then unreliable."]}, "run_times": {"this_property": ["r²SCAN single point with electric field gradients, 2 runs (14 atoms, spin-polarised): 55 s (7×7×7 k-mesh) and 1.7 min (9×9×9 k-mesh) on 16 vCPUs (AMD EPYC).", "r²SCAN single point (14 atoms, 256 k-points, spin-polarised): 3.8 min on 4 vCPUs (AMD EPYC).", "Together these used 56 vCPU-minutes."]}}